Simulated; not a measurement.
{"formula": "BiSc(BO3)2", "space_group": "R-3", "property": "point defect", "of": {"defect": "Be on B's site"}, "method": {"name": "HSE06 supercell at one k-point, with the atoms held where r²SCAN left them after a search in PBEsol, and corrected for its size", "program": "VASP 6.6.1, with our DFT code for the band gap and the permittivities, and pydefect 0.10.1 for the correction"}, "notes": ["Charges from +3 to −1 were calculated, in a supercell of 80 atoms whose images lie 9.9 Å apart. There, at one mean-value k-point, away from Γ, VASP relaxed 17 defect structures with PBEsol, and then, with r²SCAN, the best at each charge that the defect held. A relaxation stops, often at its first step in the second functional, once it is predicted to gain under 4 meV more in the first or 8 meV in the second, and that gain is counted. One that runs out of steps may have up to 50 meV left. The size correction (after Kumagai and Oba) uses a static permittivity of 19 to 22 by axis.", "Each charge's spin was chosen at a k-point that splits degenerate levels, and in PBEsol unless another came close there, so a higher one may be the true one. Only the nearest neighbours are listed, so longer bonds may be left out.", "In such a compound of Bi, HSE06's gap may be too wide as well as too narrow, and the levels' depths err with it.", "The remaining notes are on the crystal's structure and ground state.", "With spin–orbit coupling a gap in r²SCAN is usually too narrow, so it needn't be nearer the real one than the gap without."], "caution": "Some of these results are doubtful; see the notes after them.", "values": {"host_band_gap_eV": 5.13, "stable_charges": null, "transition_levels": [{"charges": "+2/-1", "above_valence_band_eV": null, "below_conduction_band_eV": null}]}, "structure": {"cell": {"a": 4.949, "c": 16.133}, "sites": [["Bi", "3a", 0, 0, 0], ["Sc", "3b", 0, 0, 0.5], ["B", "6c", 0, 0, 0.2438], ["O", "18f", 0.0341, 0.2937, 0.2448]], "relaxed_in": "r²SCAN", "starting_structure": "a calculated one, made by putting other elements into a structure from the Materials Project or the Crystallography Open Database and relaxing it with the learned potential PET-OMat"}, "ground_state": {"method": "r²SCAN", "program": "our DFT code", "energy_above_hull_meV_per_atom": 0, "magnetic_order": "none"}, "notes_on_the_results": {"notes": ["VASP then ran HSE06 on four of the defect's structures and on the perfect cell, with the atoms held. Those are the states that were stable in r²SCAN or might become so, and the hybrid hasn't tested any other charge. The valence-band top is the perfect cell's highest level, moved by r²SCAN's step from its k-point to the true top, and the gap of 5.1 eV is HSE06's by our DFT code. These values leave out spin–orbit coupling, which narrows the ground state's gap by 0.79 eV.", "The study in r²SCAN has these doubts. The closed shell at a charge of +1 came out unstable beside a stable open one, from whose structure it wasn't started. So a lower form or spin of it may have been missed, and its energy and levels aren't settled. A charge of 0 may be stable too, since there is only a bound on its energy. The hybrid ran only on its structures, so a level beside a charge of +1 isn't settled here either.", "A charge of +3 isn't counted, since its last carriers may belong to the host, and stay near the defect only in so small a cell. But it may be a real state of the defect.", "As the Fermi level rises through the gap, the defect's charge seems to go from +3 to +2, then −1. (+3/+2) isn't settled, and came out 0.22 eV above the valence-band top and 4.91 eV below the conduction-band bottom. (+2/−1) isn't settled: at a charge of 0, the search for a trapped hole found only one that has at most a quarter of its orbital on any one atom, and whose depth this method can't give. Such a carrier can still be a small polaron that one atom shares with its neighbours. By r²SCAN or r²SCAN+rVV10, with the self-interaction taken out, most that we examined had over two thirds of their orbital on seven atoms. Whatever that state's energy, the charges +1 and −1 cross 0.34 eV above the valence-band top and 4.79 eV below the conduction-band bottom, so the acceptor level is at least that deep. The charge of +2 may not be stable at all, since the state at a charge of 0 may lie lower.", "Counting from the valence-band top, the study from r²SCAN's energies, in the same gap, has (+2/−1) unsettled at 0.47 eV. Not all of that study's levels are settled.", "At a charge of −1, it has 3 O at 1.53 Å, where B had 3 O at 1.38 Å. At a charge of +2, with one unpaired electron and 81% of the atoms' spin on two O, it has 4 O at 1.54 to 1.68 Å, where B had 3 O at 1.38 Å (of which 1 O is now 2.34 Å away), and lies 1.4 Å off the site, and one O atom has moved 1.2 Å off its site, and two O have formed a bond of 1.36 Å. At a charge of +3, with two unpaired electrons and 50% of the atoms' spin on three O, it has 4 O at 1.57 to 1.66 Å, where B had 3 O at 1.38 Å (of which 1 O is now 2.33 Å away), and lies 1.3 Å off the site, and one O atom has moved 1.2 Å off its site, and two O have formed a bond of 1.36 Å.", "At a charge of +2, HSE06 leaves a force of 1.7 eV/Å, net of any in the perfect cell, on an atom, so that state might gain up to some tenths of an eV by relaxing.", "That near the valence-band top, and at so high a charge, (+3/+2) may not lie in the gap at all, given the error of the correction for the cell's size.", "These further numbers aren't settled. By HSE06's own states, at +3, +2, +1 and −1, (+2/−1) lies 0.52 eV above the valence-band top.", "The remaining notes are on the crystal's structure and ground state.", "Without spin–orbit coupling, a wide gap in r²SCAN of an oxide of Bi is typically within about 10% of the measured edge of absorption."], "on_the_method": {"known_error": "Only two deep acceptors' levels were checked, which were 0.06 and 0.13 eV deeper than measured."}}, "run_times": {"this_property": ["Our DFT code, r²SCAN single point (10 atoms, 98 k-points): 6 s on 4 vCPUs (AMD EPYC).", "Our DFT code, HSE06 single point with band energies (10 atoms, 4×4×4 k-mesh, bands at 2 k-points): 20 s on 16 vCPUs (AMD EPYC).", "Our DFT code, r²SCAN single point with band energies (10 atoms, 196 k-points, bands at 4 k-points): 7 s on 4 vCPUs (AMD EPYC).", "Our DFT code, r²SCAN DFPT Γ-point phonons, permittivity and Born charges with their ground state (10 atoms, 98 k-points, further k-points of its own for the field's response): 19 s on 16 vCPUs (AMD EPYC).", "pydefect, finite-size charge corrections, 27 runs: 2 to 4 s each on 4 vCPUs, summing to 70 s.", "Its runs, timed or not, include those on the perfect crystal, and the semilocal search for the defect's structures."]}}